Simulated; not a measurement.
{"formula": "Ba6IrCu", "space_group": "R-3", "property": "Mössbauer parameters", "of": {"nucleus": "193Ir"}, "method": {"name": "r²SCAN", "program": "dft", "known_error": "These runs use the DFT code's usual PAW data, as the ground state did."}, "notes": ["The hyperfine field rests on the calculated magnetic order, leaves out its orbital and dipolar parts, which can be as large, and isn't given as a value. It has hardly been tested at this nucleus, and may be several times off.", "Spin–orbit coupling is left out, which can move the gradients at and beside Ir. In our tests it moved some heavy elements' by next to nothing, and Bi's in Bi₂Se₃ by over half."], "caution": "The crystal's structure or ground state is in some doubt; see the notes after the results.", "values": {"sites": {"Ir": {"isomer_shift_mm_per_s": 3.16, "quadrupole_splitting_mm_per_s": -0.04, "Vzz_1e21_V_per_m2": -0.29, "asymmetry": 0, "Vzz_axis": "along c", "contact_hyperfine_field_T": null}}}, "structure": {"cell": {"a": 7.87, "c": 22.519}, "sites": [["Ba", "18f", 0.0071, 0.3189, 0.0795], ["Ir", "3a", 0, 0, 0], ["Cu", "3b", 0, 0, 0.5]], "relaxed_in": "r²SCAN", "starting_structure": "a calculated one from the Alexandria database"}, "ground_state": {"method": "r²SCAN", "program": "dft", "energy_above_hull_meV_per_atom": null, "magnetic_order": "ferromagnetic", "kind_of_order_is_decided_in_this_method": false}, "notes_on_the_results": {"notes": ["The parameters are for atoms at rest. Velocities are for the γ ray of 73 keV. The splitting has the sign of eQVzz, for the ground level's tabulated quadrupole moment Q of +751 mb (Stone, IAEA, INDC(NDS)-0833, 2021).", "At Ir, a coarser mesh of k-points changes the quadrupole splitting by 0.01 mm/s.", "At Ir the calculation gives a contact hyperfine field of +2.7 T, counted as positive along the crystal's net spin moment.", "The isomer shift is against Ir metal, from the density at the nucleus by a straight line that is fitted to the measured shifts of 7 sites. So few sites make the known error itself unsure, and five of them are complex ions, which we calculated in salts of our own choice.", "The remaining notes are on the crystal's structure and ground state.", "The magnetic order is undecided, since no order with opposed spins was tried. DFT often gives a metal weak moments that the real one lacks, so this one's may not be real.", "We don't give the energy above the hull, which is in doubt."]}, "run_times": {"this_property": ["r²SCAN single point with electric field gradients (8 atoms, 11×11×11 k-mesh, spin-polarised): 4.4 min on 16 vCPUs (Intel Xeon).", "r²SCAN single point with electric field gradients on a coarser k-mesh as a check (8 atoms, 448 k-points, spin-polarised): 72 s on 16 vCPUs (Intel Xeon).", "Together these used 90 vCPU-minutes."]}}